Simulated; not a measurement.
{"formula": "SrRuZn2Ga", "space_group": "P4/mmm", "property": "orbital make-up of the electronic states", "method": {"name": "r²SCAN, with Löwdin's projections of the states", "program": "our DFT code", "known_error": "In our tests on 61 crystals, our DFT code and VASP agreed within 0.05 eV on a centre and 1 point on a share nine times in ten, but another choice of orbitals often changes a share by 10 to 60% of itself, and typically moves a centre by 0.1 eV, or by 0.3 for an early metal's d and 0.7 for a metal's p."}, "notes": ["Our DFT code projects the states on free atoms' orbitals, made orthogonal by Löwdin's method, and our own script averages over energy, so counts and shares are approximate.", "A shell's centre is the mean energy of the middle 80% of its filled states, over all its element's atoms, and its marks are the means around their 10% and 90% points. Its count includes its share of the bonds, so a formally empty shell has one too.", "In our tests against measurement (in arXiv:1505.05245 and arXiv:2007.11150), r²SCAN put the d states of Zn and Cd 1.6 to 3.2 eV too high.", "Energies are from the Fermi level, and states are counted down to −12 eV, or −17 for Zn 3d, Ga 4s and Ga 4p. A shell may have gaps between its marks, so its centre is a mean and needn't be a level. Weight in a distant band can pull a mark far out, and the centre too.", "Densities of states are of both spins, and are converged to about 5%, except beside narrow peaks and in dips. Those at the Fermi level are averaged over about 0.1 eV, so beside a steep edge they take in its tail.", "The rest of the states lies in shells that aren't named, such as most elements' outer s, or in no orbital, as between the atoms. Most metals' empty p shells aren't projected on, so their neighbours' counts and shares take in part of that weight.", "The empty d shell of Sr is projected on for the shares, and not for the counts.", "The d shell of Sr is wide enough to take in part of the neighbours' states, so its weight at the Fermi level can be too high."], "structure": {"cell": {"a": 4.825, "c": 4.72}, "sites": [["Sr", "1a", 0, 0, 0], ["Ru", "1d", 0.5, 0.5, 0.5], ["Zn", "2e", 0, 0.5, 0.5], ["Ga", "1c", 0.5, 0.5, 0]], "relaxed_in": "r²SCAN", "starting_structure": "a calculated one from the Alexandria database"}, "values": {"filled_shells": {"Ru 4d": {"electrons_per_atom": 8.0, "centre_eV": -2.07, "lower_mark_eV": -4.3, "upper_mark_eV": -1.0}, "Zn 3d": {"electrons_per_atom": 10.0, "centre_eV": -6.89, "lower_mark_eV": -7.1, "upper_mark_eV": -6.7}, "Ga 4s": {"electrons_per_atom": 1.5, "centre_eV": -6.06, "lower_mark_eV": -7.5, "upper_mark_eV": -3.3}, "Ga 4p": {"electrons_per_atom": 2.6, "centre_eV": -2.23, "lower_mark_eV": -4.8, "upper_mark_eV": -0.4}}, "states_at_the_fermi_level_per_eV_per_atom": 0.32, "mean_states_per_eV_per_atom_in_ranges_from_the_fermi_level": {"−1.5 to 0 eV": 0.52, "−0.3 to 0 eV": 0.41, "0 to 0.3 eV": 0.27, "0 to 1.5 eV": 0.38}, "shares_at_the_fermi_level_percent": {"Ga 4p": 29, "Ru 4d": 25, "Sr 4d": 20, "Zn 3d": 1, "Ga 4s": 1, "the rest": 24}, "states_at_the_fermi_level_per_eV_per_atom_of_its_element": {"Sr 4d": 0.32, "Ru 4d": 0.4, "Zn 3d": 0.011, "Ga 4s": 0.018, "Ga 4p": 0.45}}, "ground_state": {"method": "r²SCAN", "program": "our DFT code", "energy_above_hull_meV_per_atom": 10, "magnetic_order": "none"}, "notes_on_the_results": {"notes": ["Within 1.5 eV of the Fermi level the density of states, per eV and atom and averaged over about 0.1 eV, is highest (1.05) at the lower end of that range. Within 1.5 eV of the Fermi level it is lowest (0.17) at +0.50 eV."]}, "run_times": {"this_property": ["Our DFT code, r²SCAN single point with density of states, 2 runs (5 atoms, 8×8×8 k-mesh, 14×14×14 k-mesh for the density of states): 34 to 35 s each on 4 vCPUs (AMD EPYC).", "Of these, the runs added for the analysis of the shells (methods run: r²SCAN) used 2.3 vCPU-minutes.", "Of these, the runs added for the analysis of the Fermi level (methods run: r²SCAN) used 2.3 vCPU-minutes.", "A calculation may also rest on runs that weren't added for it."]}}